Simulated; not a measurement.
{"property": "capture of carriers at a defect's level", "host": "α-quartz SiO₂", "formula": "SiO2", "space_group": "P3_221", "defect": "Ge on a site of Si next to Hf on a site of Si", "symbol": "Ge_Si–Hf_Si", "level": "(0/-1)", "series": ["Capture at the levels of Ge_Si–Hf_Si in α-quartz SiO₂", "Capture at the (0/-1) level of Ge_Si in α-quartz SiO₂, alone and with a neighbouring defect", "Capture at the (0/-1) level of Hf_Si in α-quartz SiO₂, alone and with a neighbouring defect"], "method": "Every value is calculated by DFT, and not measured, in our plane-wave PAW DFT code. Each is under its method's name: the screened hybrid HSE06; DD-r²SCAN, which is r²SCAN with a share of 1/ε∞ = 0.417 of unscreened exact exchange; the middle-range hybrid HISS; or plain r²SCAN, whose gap is too narrow. The cell has 144 sites, on r²SCAN's lattice, with one mean-value k-point and smooth cutoffs centred on 510 eV (HSE06 and HISS) and 540 eV (DD-r²SCAN and r²SCAN). Each charge's start came from a search of many sites, shapes and spins in r²SCAN and HSE06, on an earlier build. HSE06 relaxed those starts. To find two states that a downhill path joins, one charge's structure is then given the other charge and relaxed. Each method relaxed both states at those spins, and followed each along the line through the minima, with closed shells kept unpolarised. Lower electronic states were searched for at both minima's structures, and not at the other points. The points take a looser SCF tolerance than the default, which moved a test's energy by under 0.2 meV. Where the carrier leaves its orbital on the defect, the difference of the two curves is extended as a straight line. Levels have Kumagai and Oba's correction (Phys. Rev. B 89, 195205), and count from that method's own band edges. The ions beyond the cell are added, as a second vibration that a point charge displaces, to the relaxation energies, Huang–Rhys factors, light, barriers and cross-sections. Cross-sections follow Alkauskas, Yan and Van de Walle (Phys. Rev. B 90, 075202), on each method's anharmonic curves. All take HSE06's electron–phonon coupling with the bands within 26 meV of the edge, uncorrected for the cell's charge, and a point charge's Sommerfeld factor at HSE06's harmonic mean mass. That analysis is by our own code. There is no spin–orbit coupling, dispersion term, vibrational entropy or narrowing of the gap by vibrations.", "lab_check": {"result": "This kind missed most of the marks that were set before it was compared with measurements. Only its levels passed. The figures are HSE06's, mostly for Si, Ge and GaN, and no gate oxide or silicon nitride was checked.", "levels": "Passed in HSE06 and DD-r²SCAN, and missed in the other two. 55 of 57 were found, and missed by 0.13 eV on average (10% of the gap), and by up to 0.67. DD-r²SCAN's missed by 0.13, HISS's by 0.18 and r²SCAN's by 0.28. Differences within a host missed by 0.14 eV, which is 90% of their mean size, though those over 0.2 eV had the right sign in 93% of pairs. The only three in oxides (Ga₂O₃ and ZnO) were all about 0.4 eV too shallow (34 to 71% of their depth). HSE06's gaps of GaN and AlN are 8% too narrow, and the other hybrids' 5 to 16% too wide. Oxides' gaps may be further off.", "relaxation_energies": "Missed. 20 were too large by 0.17 eV on average (53% of the measured mean), as an offset and not a factor, and the other hybrids' were larger still. In GaN about 0.07 eV of that comes from how the measured ones are defined. Changes within a host were good to 28%, and those over 0.1 eV had the right sign in 96% of pairs. Ten phonon energies were 37% too low, largely as they leave out the ions beyond the cell.", "light": "Missed. All 16 energies were too low, by 0.45 eV on average (17%; DD-r²SCAN's missed by 12% and HISS's by 11%) and by up to 1.3 in ZnO, though changes over 0.2 eV within a host all had the right sign. Ten widths in GaN were within 11% on average, but their order was unreliable.", "cross_sections": "Missed badly. 30 of 44 got a value. The 16 that release under three times their relaxation energy were off by a median factor of 10, and by up to 10⁵. The other 14 were off by a median factor of about 6,000, and by up to 10¹⁰ or more, nearly all too low, as were all 7 at attractive centres.", "barriers": "Missed. The cross-sections' own had a value for only 11, which missed by 0.02 eV on average, or as much as their size. Of the 16 classical barriers on the curves, 8 were under 0.1 eV, and the rest were 0.12 to 2.3 eV. So a high barrier or a small cross-section here doesn't show that the real capture is slow."}, "known_error": "A random sample, of 69 levels of 25 defects, was repeated in HSE06 in a cell about twice as large, at one k-point. In gaps over 2 eV the levels moved by 0.3% of the gap on average, the relaxation energies by 1.5% of their mean and the barriers by 5% of theirs. In narrower gaps those were 1.3%, 7% and 27%, the last mostly in a few cases. Cross-sections typically moved under twofold, but at worst by over 10⁵ (in Ge). By the later, fuller set of those repeats, about one in nine distances between the minima, and one in seven Huang–Rhys factors, moved by 10% or more. Searching 26 crossings in all coordinates changed their barriers by about 20% of their mean, and lowered 5 by over 0.1 eV. In a small cell, VASP's HSE06 repeated 172 sums of the two relaxation energies to 0.3% of their mean in the wider gaps, and to 0.5% in the narrower. In one more it ended in another electronic state, and was 55% higher. A barrier that rests on an extended curve is rough. Searching 61 defects again, with three times the random moves, found a lower state at 7 of their 183 stable charges (4%).", "definitions": "Q is the mass-weighted distance along the straight line from the higher charge's minimum (x = 0) to the lower's (x = 1). A charge's relaxation energy is its energy at the other's structure above its own minimum. Its phonon energy is from the cell's curvature along Q about that minimum, and its Huang–Rhys factor counts the phonons in its relaxation. A barrier on the curves is the least classical energy at which the two states meet, with the carrier at its band's edge. Tunnelling or a crossing off the line can make a real activation energy far lower, and a repulsive centre's field adds to it. Marcus's is (released − λ)²/4λ, for the mean relaxation energy λ, where the two are within twofold. A capture is inverted if it releases more than the final charge's relaxation energy. Light's energies are vertical ones, between the level and that band's edge. They're given where they lie in the gap and both charges keep the carrier on the defect, and don't show that it glows. A width is at half height, for a Gaussian. It takes one vibration along the line for all those in the cell, and so is narrower than they would give wherever soft and stiff ones both take part. A cross-section is for direct capture by many phonons alone, into one final structure, and is the coefficient over √(3kT/m), with the density-of-states mass. It leaves out capture through excited or hydrogen-like states, other vibrations, Auger capture and light, so a real one can be far larger. The carrier is taken to be in its band, though many oxides trap holes by themselves. A host's atom between the sites, with an empty site beside it, has sometimes just swung aside by about 1 Å, with its bonds whole. A small v is a vacancy.", "notes_with_values_in_HSE06_unless_they_name_another_method": ["Some of these results are doubtful; see the notes after them."], "band_gap_eV": {"HSE06": 7.82, "DD-r²SCAN": 10.58, "HISS": 8.97, "r²SCAN": 6.61}, "level_above_valence_band_eV": {"HSE06": 6.89, "DD-r²SCAN": 8.71, "HISS": 7.75, "r²SCAN": 5.84}, "distance_between_the_minima_u½Å": {"HSE06": 9.84, "DD-r²SCAN": 10.52, "HISS": 10.54, "r²SCAN": 9.74}, "longest_move_of_an_atom_Å": {"HSE06": 0.83, "DD-r²SCAN": 0.86, "HISS": 0.86, "r²SCAN": 0.82}, "part_of_each_relaxation_energy_from_ions_beyond_the_cell_eV": 0.33, "states": [{"charge": 0, "net_spin_μB": 0, "structure_in_HSE06": "One Ge lies on a 4-fold site of Si, with 4 O at 1.72 to 1.73 Å. One Hf lies on a 4-fold site of Si, with 4 O at 1.91 to 1.92 Å. Those two atoms are 3.31 Å apart.", "relaxation_energy_eV": {"HSE06": 3.15, "DD-r²SCAN": 3.49, "HISS": 3.45, "r²SCAN": 3.02}, "phonon_energy_meV": {"HSE06": 18, "DD-r²SCAN": 18, "HISS": 18, "r²SCAN": 18}, "Huang_Rhys_factor": {"HSE06": 160.0, "DD-r²SCAN": 180.0, "HISS": 180.0, "r²SCAN": 150.0}}, {"charge": -1, "net_spin_μB": 1, "structure_in_HSE06": "One Ge lies 0.59 Å from a 4-fold site of Si, with 4 O at 1.79 to 1.96 Å. One Hf lies 0.44 Å from a 4-fold site of Si, with 5 O at 1.92 to 2.55 Å. Those two atoms are 3.14 Å apart.", "relaxation_is_a_rough_one_from_an_extended_curve_in": "HSE06, DD-r²SCAN, HISS and r²SCAN", "relaxation_energy_eV": {"HSE06": 2.93, "DD-r²SCAN": 3.45, "HISS": 3.22, "r²SCAN": 2.69}, "phonon_energy_meV": {"HSE06": 21, "DD-r²SCAN": 21, "HISS": 21, "r²SCAN": 21}, "Huang_Rhys_factor": {"HSE06": 130.0, "DD-r²SCAN": 150.0, "HISS": 140.0, "r²SCAN": 120.0}}], "electron_capture": {"reaction": "Ge_Si–Hf_Si(0) + e⁻ → Ge_Si–Hf_Si(-1)", "centre": "neutral", "energy_released_eV": {"HSE06": 0.93, "DD-r²SCAN": 1.87, "HISS": 1.23, "r²SCAN": 0.77}, "barrier_rests_on_an_extended_curve_in": "HSE06, DD-r²SCAN, HISS and r²SCAN", "Marcus's_barrier_eV": {"HSE06": 0.37, "DD-r²SCAN": 0.19, "HISS": 0.33, "r²SCAN": 0.38}, "absorbed_light_that_frees_the_carrier_eV": {"HSE06": 4.08, "DD-r²SCAN": 5.35, "HISS": 4.68, "r²SCAN": 3.78}, "direct_multiphonon_cross_section_at_300_K_cm²": {"HSE06": 9.1e-21, "DD-r²SCAN": 2.1e-17, "HISS": 9.1e-21, "r²SCAN": 3e-21}, "its_range_among_the_hybrids_in_decades": 3.4, "in_HSE06": {"coupling_eV_per_u½Å": 0.055, "coupling_taken_at": "Ge_Si–Hf_Si(-1)", "Sommerfeld_factor_at_300_K": 1.0, "coefficient_at_300_K_cm³_per_s": 1.5e-13, "cross_section_cm²": {"150 K": "under 1e-24", "450 K": 1.1e-18}, "its_activation_energy_near_300_K_eV": 0.37}}, "hole_capture": {"reaction": "Ge_Si–Hf_Si(-1) + h⁺ → Ge_Si–Hf_Si(0)", "centre": "attractive", "energy_released_eV": {"HSE06": 6.89, "DD-r²SCAN": 8.71, "HISS": 7.75, "r²SCAN": 5.84}, "barrier_on_the_curves_eV": {"HSE06": "over 2.5", "DD-r²SCAN": "over 2.5", "HISS": "over 2.5"}, "Marcus's_barrier_eV": {"HSE06": 1.22, "DD-r²SCAN": 1.98, "HISS": 1.45, "r²SCAN": 0.78}, "emitted_light_eV": {"HSE06": 3.74, "DD-r²SCAN": 5.23, "HISS": 4.29, "r²SCAN": 2.83}, "its_width_at_0_K_eV": {"HSE06": 0.64, "DD-r²SCAN": 0.65, "HISS": 0.64, "r²SCAN": 0.62}, "doubts_on_the_cross_section": "An attractive centre often captures much faster through its hydrogen-like states.", "direct_multiphonon_cross_section_at_300_K_cm²": {"HSE06": "under 1e-24", "DD-r²SCAN": "under 1e-24", "HISS": "under 1e-24", "r²SCAN": "under 1e-24"}, "in_HSE06": {"coupling_eV_per_u½Å": 0.017, "coupling_taken_at": "Ge_Si–Hf_Si(-1)", "Sommerfeld_factor_at_300_K": 63.0}}, "agreement_between_methods": {"the_level_lies": {"in the gap's upper half": "HSE06, DD-r²SCAN, HISS and r²SCAN"}, "the_lower_barrier_on_the_curves_is": {"the electron's": "HSE06, DD-r²SCAN, HISS and r²SCAN"}, "the_electron's_capture_is": {"not inverted": "HSE06, DD-r²SCAN, HISS and r²SCAN"}, "the_hole's_capture_is": {"inverted": "HSE06, DD-r²SCAN, HISS and r²SCAN"}, "range_of_λ_among_the_hybrids_as_percent_of_its_mean": 13}, "atoms_in_HSE06": {"orbital_that_takes_the_carrier": "By Löwdin's projections at x = 0.43 and one k-point, which can make like atoms differ, it has 43% on Ge1 (mostly s), 10% on O4 (mostly p), 9% on O2 (mostly p) and 5% on Hf1 (mostly s), and 6% on the half of the atoms that is furthest from the defect.", "bonds_and_near_distances_that_change_most_Å_from_0_to_-1": ["O4–Hf1 3.630 → 2.546", "O4–Ge1 1.726 → 1.965", "O2–Ge1 1.722 → 1.829", "O3–Ge1 1.724 → 1.812", "O1–Ge1 1.715 → 1.789", "O5–Hf1 1.916 → 1.964"], "columns": "atom | place at x = 0, in Å from the defect's middle | move to x = 1, in Å | moments at x = 0 and 1, in μB | Bader charges likewise", "nearest_atoms": ["Ge1 | -0.45 1.27 0.97 | 0.08 0.30 -0.02 | 0.00 0.52 | 2.62 1.98", "Hf1 | 0.45 -1.27 -0.97 | 0.03 0.29 0.28 | 0.00 0.01 | 2.72 2.74", "O1 | -0.67 0.13 -0.30 | -0.05 0.38 -0.15 | 0.00 0.03 | -1.31 -1.31", "O2 | -0.98 2.77 0.33 | -0.63 0.04 0.12 | 0.00 0.13 | -1.49 -1.52", "O3 | -1.34 0.70 2.33 | 0.06 -0.05 -0.11 | 0.00 0.04 | -1.50 -1.53", "O4 | 1.21 1.34 1.44 | 0.10 -0.77 -0.28 | 0.00 0.15 | -1.50 -1.53", "O5 | -0.66 -2.66 -1.67 | 0.12 0.28 0.06 | 0.00 0.00 | -1.50 -1.53", "O6 | 1.61 -0.60 -2.35 | 0.08 0.03 0.21 | 0.00 0.00 | -1.50 -1.51", "O7 | 1.60 -1.92 0.44 | -0.09 -0.11 0.15 | 0.00 0.00 | -1.51 -1.53"]}, "curves_in_HSE06": {"columns": "x | Q in u½Å | the cell's energy in eV above its own minimum, of Ge_Si–Hf_Si(0) | of Ge_Si–Hf_Si(-1). Brackets mark a point that the curve leaves out, as one charge's electrons are changing their state there or before it, and a dash one that wasn't obtained.", "points": ["-0.71 | -6.94 | 2.609 | (3.472)", "-0.54 | -5.28 | 1.420 | (2.497)", "-0.37 | -3.66 | 0.632 | (1.850)", "-0.21 | -2.04 | 0.178 | (1.478)", "0.00 | 0.00 | 0.000 | (1.329)", "0.14 | 1.41 | 0.069 | (1.351)", "0.29 | 2.81 | 0.260 | (1.338)", "0.43 | 4.22 | 0.557 | 1.120", "0.57 | 5.62 | 0.958 | 0.738", "0.71 | 7.03 | 1.467 | 0.362", "0.86 | 8.43 | 2.087 | 0.097", "1.00 | 9.84 | 2.819 | 0.000", "1.17 | 11.55 | 3.879 | 0.165", "1.33 | 13.07 | 5.002 | 0.626", "1.48 | 14.55 | 6.323 | 1.435", "1.62 | 15.97 | 7.905 | 2.646"]}, "host_crystal": {"primitive_cell_Å": ["4.9192 0.0000 0.0000", "-2.4596 4.2602 0.0000", "0.0000 0.0000 5.4160"], "supercell_matrix": [[-2, 1, 0], [-2, -3, 0], [2, 1, 2]], "nearest_image_Å": 13, "means_over_directions_in_r²SCAN": {"optical_permittivity": 2.4, "static_permittivity": 4.5, "mean_longitudinal_optical_phonon_meV": 124}, "masses_of_one_band_and_valley_in_HSE06": {"electron": {"density_of_states": 0.49, "harmonic_mean": 0.49}, "hole": {"density_of_states": 4.2, "harmonic_mean": 3.0}}}, "notes_on_the_results": {"notes_with_values_in_HSE06_unless_they_name_another_method": ["The search for starts, in HSE06 or r²SCAN, met a state well under its own lowest Ge_Si–Hf_Si(-1), at this charge or another, in which the host had rearranged further or another defect had formed. That state wasn't taken as a start.", "In the search for starts this pair at 0 lay above its separated parts at every Fermi level, so there it isn't bound, and would last only while they can't move.", "In HSE06 the bound on the hole's barrier holds only on this straight line. Two parabolas with the mean relaxation energy would cross at under half that height, so a bent path may be far lower.", "In HSE06, DD-r²SCAN, HISS and r²SCAN an atom moves by over 0.6 Å, so one straight vibration describes the change only roughly.", "A level that involves a strongly relaxed state can depend on the cell. "]}, "run_times": ["HSE06 relaxation and search for lower electronic states in our DFT code, 3 runs (144 atoms): 19 to 24 s each on one H100.", "HSE06 in our DFT code: both charges' relaxations, the points of both curves, and the searches for lower electronic states (144 atoms): 192 s on one H100.", "HSE06 relaxation of the perfect supercell, and band edges in the primitive cell, in our DFT code (144 atoms): 15 s on one H200.", "HSE06 electron–phonon couplings with the band edges in our DFT code (144 atoms): 85 s on one H100.", "DD-r²SCAN in our DFT code: both charges' relaxations, the points of both curves, and the searches for lower electronic states (144 atoms): 263 s on one H100.", "DD-r²SCAN relaxation of the perfect supercell, and band edges in the primitive cell, in our DFT code (144 atoms): 14 s on one H200.", "HISS in our DFT code: both charges' relaxations, the points of both curves, and the searches for lower electronic states (144 atoms): 235 s on one H100.", "HISS relaxation of the perfect supercell, and band edges in the primitive cell, in our DFT code (144 atoms): 24 s on one H200.", "r²SCAN in our DFT code: both charges' relaxations, the points of both curves, and the searches for lower electronic states (144 atoms): 627 s on 32 vCPUs (AMD EPYC 9755).", "r²SCAN relaxation of the perfect supercell, and band edges in the primitive cell, in our DFT code (144 atoms): 10 s on 32 vCPUs (AMD EPYC)."]}